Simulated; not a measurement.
{"formula": "ScCrCl6", "space_group": "C2", "property": "refractive index and optical absorption", "method": {"name": "r²SCAN+U+rVV10 by independent particles, moved to HSE06's gap, without excitons, local fields, phonons or spin–orbit coupling", "program": "dft", "known_error": "We have no test on magnets, and in our tests on 54 other crystals with direct gaps over 1.2 eV, it missed the refractive index measured below the gap by 3% on average."}, "notes": ["In a magnet one shift for all transitions is crude, and those within an ion's own shell, which colour many such crystals, are missing. Local fields would lower the index and the absorption most for light polarised perpendicular to its layers. In our tests on four layered semiconductors, that index less the one within the layers was 0.2 to 0.6 too high, so a large birefringence may be half the real one, and a small one many times too small or of the wrong sign.", "The onsets share the error of HSE06's gap. In our tests on 44 magnetic insulators of 3d metals, HSE06 missed the measured gap, mostly an edge of absorption, by 0.7 eV on average, and was usually too wide.", "Coordinates of k are in the reciprocal axes of the conventional cell.", "The remaining notes are on the crystal's structure and ground state.", "In our tests on five chlorides and bromides, the gap in r²SCAN with a U was up to 1.5 eV too narrow.", "r²SCAN+U+rVV10 can choose the wrong magnetic order, or give one to a crystal that really has none."], "caution": "The crystal's structure or ground state is in some doubt; see the notes after the results.", "values": {"refractive_index_at_long_wavelengths": 1.9, "electronic_permittivity": 3.63, "refractive_index_at_589_nm": 1.96, "refractive_index_at_589_nm_by_polarisation": {"perpendicular to the ab plane": 1.91, "along a": 1.98, "along b": 1.98}, "birefringence_at_long_wavelengths": 0.055, "birefringence_at_589_nm": 0.064, "abbe_number": 24, "onset_of_direct_absorption_at_1_per_μm_eV": 4.17, "onset_above_band_gap_eV": 0.16, "onset_of_direct_absorption_at_10_per_μm_eV": 4.32, "direct_absorption_at_589_nm_per_μm": 0, "efficiency_of_an_ideal_solar_cell_0.5_μm_thick_by_direct_absorption_percent": 0.0}, "structure": {"cell": {"a": 6.162, "b": 10.659, "c": 6.172, "beta": 109.11}, "sites": [["Sc", "2a", 0, 0, 0], ["Cr", "2a", 0, 0.3329, 0], ["Cl", "4c", 0.2224, 0.1741, 0.2378], ["Cl", "4c", 0.2357, 0.3387, 0.7668], ["Cl", "4c", 0.2416, 0.486, 0.2353]], "relaxed_in": "r²SCAN+U+rVV10 (U = 1 eV on Cr)", "starting_structure": "a calculated one from the Open Quantum Materials Database"}, "ground_state": {"method": "r²SCAN+U+rVV10", "program": "dft", "energy_above_hull_meV_per_atom": 9, "magnetic_order": "ferromagnetic", "kind_of_order_is_decided_in_this_method": false}, "notes_on_the_results": {"notes": ["Every transition is moved up by 1.23 eV, which makes the least direct gap 4.14 eV, as in HSE06. The band gap in HSE06 is 4.01 eV, and without phonons nothing is absorbed between the two.", "The transition across r²SCAN+U+rVV10's least direct gap, at a point near k = (0.53, 0, −0.51), is weak: its Kane energy 2|p|²/m is 0.02 eV, as a mean over polarisations. The first transition at that point whose mean Kane energy is 1 eV or more lies 1.84 eV higher.", "The polarisations' onsets lie close together: their spread, from where one reaches 1 per μm to where all do, is 0.05 eV.", "Up to 11 eV, the mean ε₂, smoothed by 0.1 eV, has 6 peaks, of which the lowest in energy and the most prominent are 1.6 at 4.8 eV, 4.4 at 6.1 eV, 3.9 at 7.5 eV and 3.7 at 8.1 eV.", "The remaining notes are on the crystal's structure and ground state.", "The magnetic order is undecided, since the lowest states are too close to rank with confidence.", "The gap depends on the order: in r²SCAN+U+rVV10 and on the same k-points, another state, with opposed spins and no net moment, has a gap that is 0.18 eV wider."]}, "run_times": {"this_property": ["HSE06 single point with band energies (8 atoms, 36 k-points, bands at 7 k-points, spin-polarised): 27 s on 16 vCPUs (AMD EPYC).", "r²SCAN+U+rVV10 single point with independent-particle optics (8 atoms, 6×6×6 k-mesh, 81 bands, k·p interpolation between the k-points, spin-polarised): 63 s on 16 vCPUs (AMD EPYC).", "r²SCAN+U+rVV10 single point with independent-particle optics (8 atoms, 6×6×6 k-mesh, 1 k-point for the optics, 27 empty bands, spin-polarised): 31 s on 16 vCPUs (AMD EPYC).", "Together these used 32 vCPU-minutes."]}}